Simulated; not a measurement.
{"formula": "TlAsS2", "space_group": "P2_1/c", "property": "relaxed structure and ground state", "method": {"name": "PBE", "program": "VASP 6.6.1", "in_general": "The crystal is relaxed with density functional theory in VASP, a plane-wave PAW code, using PBE, a GGA functional, with spin. DFT starts from a learned potential's guess (PET-MAD or PET-OMat) where that lies near the starting structure, and from the starting structure too where the guess goes far. A few collinear magnetic orders are tried wherever a moment survives, and the relaxation keeps the starting symmetry unless such an order lowers it. All this is at 0 K, for perfectly ordered crystals, without zero-point energy, spin–orbit coupling, a Hubbard U or long-range dispersion forces. VASP gives the energies, forces and stresses, and our own optimiser moves the atoms and the cell, with the stress corrected for the finite cutoff.", "caveats": ["Spin–orbit coupling, which is left out, may narrow this gap. In our tests on 202 insulators with thallium, pooled over methods from PBE and r²SCAN to hybrids and G₀W₀, it took 0.15 eV off the gap in the median, and up to 1.0."]}, "structure": {"cell": {"a": 6.322, "b": 11.655, "c": 13.087, "beta": 105.76}, "sites": [["Tl", "4e", 0.1504, 0.1759, 0.0605], ["Tl", "4e", 0.2703, 0.5596, 0.8885], ["As", "4e", 0.2352, 0.6668, 0.2019], ["As", "4e", 0.4624, 0.0915, 0.8555], ["S", "4e", 0.193, 0.5641, 0.6509], ["S", "4e", 0.2707, 0.0336, 0.6831], ["S", "4e", 0.2928, 0.6839, 0.3751], ["S", "4e", 0.4202, 0.2123, 0.3227]], "relaxed_in": "PBE", "starting_structure": "a measured one from the Crystallography Open Database", "before_relaxation": {"space_group": "P2_1/c", "cell": {"a": 6.114, "b": 11.313, "c": 12.296, "beta": 104.21}, "sites": [["Tl", "4e", 0.1628, 0.1879, 0.0523], ["Tl", "4e", 0.2644, 0.5557, 0.8989], ["As", "4e", 0.227, 0.6649, 0.1948], ["As", "4e", 0.466, 0.0863, 0.8647], ["S", "4e", 0.188, 0.557, 0.651], ["S", "4e", 0.271, 0.039, 0.683], ["S", "4e", 0.285, 0.689, 0.378], ["S", "4e", 0.425, 0.212, 0.333]]}}, "values": {"volume_Å3_per_atom": 29.0, "density_g_per_cm3": 4.92, "formation_energy_eV_per_atom": -0.274, "band_gap_eV": 1.73, "least_direct_gap_eV": 1.75, "magnetic_order": "none"}, "measured": ["Measured at an unlisted temperature: a = 6.114 Å, b = 11.313 Å, c = 12.296 Å and β = 104.21° (Balić-Žunić et al., Neues Jahrbuch für Mineralogie, Abhandlungen 168, 213, 1995; COD 9011731). The relaxed volume is 12.6% larger. In the measured cell, the relaxed fractional coordinates put every atom within 0.20 Å of its measured place."], "notes_on_the_results": {"notes": ["Relaxed TlAsS₂: space group P2_1/c, 32 atoms in the primitive cell, 29.00 Å³ per atom, 4.92 g/cm³", "Neighbours: Tl1 has 5 S at 3.02 to 3.42 Å [1 more S at 3.74 Å]. Tl2 has 5 S at 3.00 to 3.48 Å and 1 Tl at 3.78 Å [1 more S at 4.00 Å]. As1 and As2 have 3 S at 2.20 to 2.37 Å [AsS₃ trigonal pyramid]. S1 and S3 have 1 As at 2.20 to 2.23 Å and 3 Tl at 3.00 to 3.39 Å. S2 and S4 have 2 As at 2.33 to 2.37 Å (101 to 103° apart) and 2 Tl at 3.30 to 3.48 Å.", "DFT ends in this structure both from the starting structure and from a learned potential's guess.", "Formation energy: −0.274 eV per atom, from hcp Tl (space group P6_3/mmc), grey As (space group R-3m) and orthorhombic S₈ (space group Fddd).", "Magnetism: no moments survive from a start with parallel spins.", "Band gap (PBE): 1.73 eV, indirect, from a point near k = (0.46, 0.06, −0.4) to the zone-boundary point k = (0.5, 0, 0). At their nearest, the two edges' k-points lie 0.22 Å⁻¹ apart. The least direct gap is 1.75 eV, at the zone-boundary point k = (0.5, 0, 0). Spin–orbit coupling, which is left out, may narrow this gap. In our tests on 202 insulators with thallium, pooled over methods from PBE and r²SCAN to hybrids and G₀W₀, it took 0.15 eV off the gap in the median, and up to 1.0. Here k is in the reciprocal axes of the conventional cell."]}, "run_times": {"this_calculation": ["The learned potential PET-MAD, first guess at the structure, which DFT may not use (32 atoms): 12 s on 4 vCPUs (Intel Xeon).", "VASP, PBE single point, 2 runs (32 atoms, 6 k-points, spin-polarised, light settings): 2.2 to 3.2 min each on 32 vCPUs.", "The learned potential PET-OMat, finite-difference Hessian to precondition DFT's relaxation, 4 runs (32 atoms): 11 to 17 s each on 4 vCPUs (Intel Xeon), summing to 55 s.", "VASP, PBE relaxation, 4 runs (32 atoms): from 3.8 min (4 k-points, 3 steps) to 14 min (6 k-points, 9 steps) on 32 vCPUs (AMD EPYC), summing to 42 min.", "VASP, PBE single point with band energies (32 atoms, 12 k-points, bands at 105 k-points): 22 min on 32 vCPUs (AMD EPYC).", "Together these used 37 vCPU-hours."]}}